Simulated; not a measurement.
{"formula": "Ca5(PO4)3F", "space_group": "P6_3/m", "property": "the elastic constants, and the bulk, shear and Young's moduli", "method": {"name": "small strains, starting from the crystal as relaxed in SCAN", "program": "VASP 6.6.1", "run_in": "SCAN", "as_run": ["VASP strained the relaxed crystal, in SCAN."], "in_general": "The cell is strained slightly along each independent direction, its atoms are relaxed, and the elastic constants are read from the stresses, in the ground state's own method and magnetic order. The moduli are Hill's means for a dense polycrystal at 0 K. They say how a perfect crystal gives at first, and nothing of when it yields or breaks. Our DFT code, VASP or ABINIT gives the forces and stresses, and our own scripts fit the constants to them. Outside our DFT code they also relax the atoms, and they correct VASP's stress for its cutoff."}, "notes": ["VASP strained the relaxed crystal, in SCAN."], "caution": "Some of these results are doubtful; see the notes after them.", "structure": {"cell": {"a": 9.331, "c": 6.856}, "sites": [["Ca", "4f", "1/3", "2/3", 0.0008], ["Ca", "6h", 0.0059, 0.2478, 0.25], ["P", "6h", 0.3986, 0.3685, 0.25], ["O", "6h", 0.1578, 0.6728, 0.25], ["O", "6h", 0.5333, 0.1227, 0.25], ["O", "12i", 0.0855, 0.3411, 0.5697], ["F", "2a", 0, 0, 0.25]], "relaxed_in": "SCAN", "starting_structure": "a measured one from the Crystallography Open Database"}, "values": {"bulk_modulus_in_GPa": 98, "shear_modulus_in_GPa": 50, "Young's_modulus_in_GPa": 127}, "notes_on_the_results": {"notes": ["Elastic constants in GPa (atoms relaxed under strains of about 1%, x along a and y in the plane of a and b): C₁₁ = 162, C₁₂ = 52.8, C₁₃ = 65.1, C₃₃ = 195, C₄₄ = 42.0.", "A polycrystal, by Hill's mean: bulk modulus 97.6 GPa, shear modulus 49.6 GPa, Young's modulus 127 GPa, Poisson's ratio 0.28.", "The constants are rough, as a strained cell's atoms didn't fully settle."], "on_the_method": {"caveats": ["The constants are rough, as a strained cell's atoms didn't fully settle."]}}, "run_times": {"this_calculation": ["The learned potential PET-OMat, finite-difference Hessian to precondition DFT's relaxation, 5 runs (42 atoms): 13 to 31 s each on 4 vCPUs (AMD EPYC), summing to 1.8 min.", "VASP, SCAN relaxation in a fixed cell for the elastic constants, 3 runs (42 atoms, 80 k-points): from 17 min (3 steps) to 27 min (5 steps) on 16 vCPUs (AMD EPYC), summing to 68 min.", "VASP, SCAN relaxation in a fixed cell for the elastic constants (42 atoms, 80 k-points, 20 steps): 2.6 h on 32 vCPUs (Intel Xeon).", "VASP, SCAN relaxation in a fixed cell for the elastic constants, unconverged (42 atoms, 80 k-points, 26 steps): 4.8 h on 32 vCPUs (AMD EPYC).", "VASP, SCAN single point for the elastic constants (42 atoms, 80 k-points): 31 min on 16 vCPUs (AMD EPYC).", "Together these used 263 vCPU-hours."]}}